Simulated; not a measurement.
{"formula": "BaSrAuGe2Si", "space_group": "Fmmm", "property": "plasma frequency and Fermi velocity", "method": {"name": "r²SCAN", "program": "The DFT code and BoltzTraP2 26.3.1", "known_error": "In our tests on 28 metals, its plasma frequencies missed the measured ones by 13% in the median and were mostly too high, most of all in the magnets Fe and FeSn, at 1.7 and 2.6 times the measured."}, "notes": ["BoltzTraP2 interpolated the bands from 320 irreducible k-points. The sums over the Fermi surface are at 300 K, without spin–orbit coupling. The plasma frequency is Drude's, unscreened. All electrons are taken to have one mean free path λ, which isn't calculated. Correlations that make electrons heavier are left out."], "caution": "Some of these results are doubtful; see the notes after them.", "values": {"plasma_frequency_eV": 1.23, "rms_fermi_velocity_1e5_m_per_s": 3.16, "resistivity_times_mean_free_path_1e-16_ohm_m2": 112, "lowest_plasma_frequency_eV": 1.08, "highest_plasma_frequency_eV": 1.48, "resistivity_times_mean_free_path_along_best_axis_1e-16_ohm_m2": 80.2, "resistivity_times_mean_free_path_along_worst_axis_1e-16_ohm_m2": 140}, "structure": {"cell": {"a": 8.616, "b": 9.656, "c": 14.977}, "sites": [["Ba", "8f", 0.25, 0.25, 0.25], ["Sr", "8h", 0, 0.2483, 0], ["Au", "8i", 0, 0, 0.3295], ["Ge", "16n", 0.2454, 0, 0.0823], ["Si", "8i", 0, 0, 0.1631]], "relaxed_in": "r²SCAN", "starting_structure": "a calculated one from the Open Quantum Materials Database"}, "ground_state": {"method": "r²SCAN", "program": "dft", "energy_above_hull_meV_per_atom": 31, "magnetic_order": "none"}, "notes_on_the_results": {"notes": ["The plasma frequency is 1.48 eV along a, 1.10 along b and 1.08 along c, with a root mean square of 1.23. On their own k-mesh, these sums have 0.15 states per eV and atom at the Fermi level.", "The resistivity times λ is 80.2 × 10⁻¹⁶ Ω m² along a, 137 along b and 140 along c, with a harmonic mean of 112.", "In this method it has few carriers, whose number rests on a slight overlap of the bands, so these figures are only rough."]}, "run_times": {"this_property": ["r²SCAN single point with band energies, 5 runs (12 atoms, 144 k-points): from 9 s (bands at 48 k-points) to 28 s (bands at 320 k-points) on 16 vCPUs (AMD EPYC), summing to 1.8 min.", "BoltzTraP2, band interpolation and Boltzmann transport, 3 runs (12 atoms, 7 bands): from 3 s (48 irreducible k-points) to 4 s (320 irreducible k-points) on 4 vCPUs (Intel Xeon), summing to 10 s.", "Together these used 29 vCPU-minutes."]}}